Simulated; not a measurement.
{"series": "Core levels after a step on bare W(110): W(CO)₆ loses one CO after another, the first as it arrives from the gas", "what_changes": "the number of ligands already lost", "about": "These values are gathered from the members' own records, and the series may have further members that aren't given here. A pair of members is compared in the methods that have both. The methods disagree on it if two put it in opposite orders, each by more than any stated margin, and it's otherwise too close to tell if one is within that margin. Signs are counted likewise. A percentage is null where the mean size is within the margin. Agreement between methods doesn't show that they're right.", "quantities": [{"quantity": "W 4f7/2 binding energy from the Fermi level, in eV", "methods_and_checks": ["Plane-wave PAW DFT in VASP 6.6.1, as the difference of total energies with and without a core hole, corrected on a surface for the hole's periodic images. Each functional takes the same structure, which r²SCAN+rVV10 in our DFT code relaxed, mostly from a learned potential's proposal. Each element's binding energies are tied to one measured line, so the functionals' agreement on their size shows little, and it's their changes between members that test them. The runs have a frozen core, and on our test molecules r²SCAN's 2p shifts of Al, Si, P and S were on average 6 to 7% larger than all-electron PySCF's, by up to 0.6 eV, and some metals' were off by as large a share or more. A small shift whose initial- and final-state parts nearly cancel can be off by a larger one. A member with unlike atoms of an element gives the sort that its note names. Unless the quantity names an element, that atom can be of another element from one member to the next, as the one that binds comes first. Outside metals each face has its own zero, its vacuum level, so a change of binding energy between faces includes that of their potentials, and spectra wouldn't show it as it stands. Members can differ in their site and coverage, and their own records have the known errors."], "members": [{"member": "0", "note": "4f7/2 of W in C5O5W, bonded to 5 C, and to 2 W of the surface; its sort is unchecked against measurements", "r²SCAN": 31.13, "RPBE": 31.14, "PBEsol": 31.12}, {"member": "1", "note": "4f7/2 of W in C4O4W, bonded to 4 C, and to 2 W of the surface; its sort is unchecked against measurements", "r²SCAN": 31.17, "RPBE": 31.17, "PBEsol": 31.15}], "agreement": {"margin": 0.1, "all methods": {"on_each_member's_sign": {"agree": 2, "disagree": 0}, "on_each_pair's_order": {"agree": 0, "disagree": 0, "too_close_to_tell": 1}}, "RPBE against r²SCAN": {"on_each_member's_sign": {"agree": 2, "disagree": 0}, "on_each_pair's_order": {"agree": 0, "disagree": 0, "too_close_to_tell": 1}, "mean_difference": 0.005, "mean_absolute_difference_as_percent_of_the_mean_size": 0.0, "mean_absolute_difference_in_changes_between_members_as_percent_of_their_mean_size": null}, "PBEsol against r²SCAN": {"on_each_member's_sign": {"agree": 2, "disagree": 0}, "on_each_pair's_order": {"agree": 0, "disagree": 0, "too_close_to_tell": 1}, "mean_difference": -0.015, "mean_absolute_difference_as_percent_of_the_mean_size": 0.0, "mean_absolute_difference_in_changes_between_members_as_percent_of_their_mean_size": null}}}, {"quantity": "O 1s binding energy from the Fermi level, in eV", "methods_and_checks": ["Plane-wave PAW DFT in VASP 6.6.1, as the difference of total energies with and without a core hole, corrected on a surface for the hole's periodic images. Each functional takes the same structure, which r²SCAN+rVV10 in our DFT code relaxed, mostly from a learned potential's proposal. Each element's binding energies are tied to one measured line, so the functionals' agreement on their size shows little, and it's their changes between members that test them. The runs have a frozen core, and on our test molecules r²SCAN's 2p shifts of Al, Si, P and S were on average 6 to 7% larger than all-electron PySCF's, by up to 0.6 eV, and some metals' were off by as large a share or more. A small shift whose initial- and final-state parts nearly cancel can be off by a larger one. A member with unlike atoms of an element gives the sort that its note names. Unless the quantity names an element, that atom can be of another element from one member to the next, as the one that binds comes first. Outside metals each face has its own zero, its vacuum level, so a change of binding energy between faces includes that of their potentials, and spectra wouldn't show it as it stands. Members can differ in their site and coverage, and their own records have the known errors."], "members": [{"member": "0", "note": "1s of O in C5O5W, bonded to C, and to 2 W of the surface; its sort is unchecked against measurements", "r²SCAN": 531.05, "RPBE": 531.12, "PBEsol": 531.3}, {"member": "1", "note": "1s of O in C4O4W, bonded to C, and to 3 W of the surface; its sort is unchecked against measurements", "r²SCAN": 531.75, "RPBE": 531.78, "PBEsol": 531.97}], "agreement": {"margin": 0.1, "all methods": {"on_each_member's_sign": {"agree": 2, "disagree": 0}, "on_each_pair's_order": {"agree": 1, "disagree": 0}}, "RPBE against r²SCAN": {"on_each_member's_sign": {"agree": 2, "disagree": 0}, "on_each_pair's_order": {"agree": 1, "disagree": 0}, "mean_difference": 0.05, "mean_absolute_difference_as_percent_of_the_mean_size": 0.0, "mean_absolute_difference_in_changes_between_members_as_percent_of_their_mean_size": 5.7}, "PBEsol against r²SCAN": {"on_each_member's_sign": {"agree": 2, "disagree": 0}, "on_each_pair's_order": {"agree": 1, "disagree": 0}, "mean_difference": 0.235, "mean_absolute_difference_as_percent_of_the_mean_size": 0.0, "mean_absolute_difference_in_changes_between_members_as_percent_of_their_mean_size": 4.3}}}, {"quantity": "C 1s binding energy from the Fermi level, in eV", "methods_and_checks": ["Plane-wave PAW DFT in VASP 6.6.1, as the difference of total energies with and without a core hole, corrected on a surface for the hole's periodic images. Each functional takes the same structure, which r²SCAN+rVV10 in our DFT code relaxed, mostly from a learned potential's proposal. Each element's binding energies are tied to one measured line, so the functionals' agreement on their size shows little, and it's their changes between members that test them. The runs have a frozen core, and on our test molecules r²SCAN's 2p shifts of Al, Si, P and S were on average 6 to 7% larger than all-electron PySCF's, by up to 0.6 eV, and some metals' were off by as large a share or more. A small shift whose initial- and final-state parts nearly cancel can be off by a larger one. A member with unlike atoms of an element gives the sort that its note names. Unless the quantity names an element, that atom can be of another element from one member to the next, as the one that binds comes first. Outside metals each face has its own zero, its vacuum level, so a change of binding energy between faces includes that of their potentials, and spectra wouldn't show it as it stands. Members can differ in their site and coverage, and their own records have the known errors."], "members": [{"member": "0", "note": "1s of C in C5O5W, bonded to O and W, and to 3 W of the surface; the mean of 2 at 284.08 and 1 at 284.75 in r²SCAN; its sort is unchecked against measurements", "r²SCAN": 284.3, "RPBE": 284.36, "PBEsol": 284.58}, {"member": "1", "note": "1s of C in C4O4W, bonded to O and W, and to 3 W of the surface; its sort is unchecked against measurements", "r²SCAN": 284.3, "RPBE": 284.38, "PBEsol": 284.59}], "agreement": {"margin": 0.1, "all methods": {"on_each_member's_sign": {"agree": 2, "disagree": 0}, "on_each_pair's_order": {"agree": 0, "disagree": 0, "too_close_to_tell": 1}}, "RPBE against r²SCAN": {"on_each_member's_sign": {"agree": 2, "disagree": 0}, "on_each_pair's_order": {"agree": 0, "disagree": 0, "too_close_to_tell": 1}, "mean_difference": 0.07, "mean_absolute_difference_as_percent_of_the_mean_size": 0.0, "mean_absolute_difference_in_changes_between_members_as_percent_of_their_mean_size": null}, "PBEsol against r²SCAN": {"on_each_member's_sign": {"agree": 2, "disagree": 0}, "on_each_pair's_order": {"agree": 0, "disagree": 0, "too_close_to_tell": 1}, "mean_difference": 0.285, "mean_absolute_difference_as_percent_of_the_mean_size": 0.1, "mean_absolute_difference_in_changes_between_members_as_percent_of_their_mean_size": null}}}, {"quantity": "shift from the substrate's own line, of a surface atom that the species has changed, in eV", "methods_and_checks": ["Plane-wave PAW DFT in VASP 6.6.1, as the difference of total energies with and without a core hole, corrected on a surface for the hole's periodic images. Each functional takes the same structure, which r²SCAN+rVV10 in our DFT code relaxed, mostly from a learned potential's proposal. Each element's binding energies are tied to one measured line, so the functionals' agreement on their size shows little, and it's their changes between members that test them. The runs have a frozen core, and on our test molecules r²SCAN's 2p shifts of Al, Si, P and S were on average 6 to 7% larger than all-electron PySCF's, by up to 0.6 eV, and some metals' were off by as large a share or more. A small shift whose initial- and final-state parts nearly cancel can be off by a larger one. A member with unlike atoms of an element gives the sort that its note names. Unless the quantity names an element, that atom can be of another element from one member to the next, as the one that binds comes first. Outside metals each face has its own zero, its vacuum level, so a change of binding energy between faces includes that of their potentials, and spectra wouldn't show it as it stands. Members can differ in their site and coverage, and their own records have the known errors."], "members": [{"member": "0", "note": "4f7/2 of surface W bonded to 10 W, and to O and C of the species; its sort is unchecked against measurements", "r²SCAN": 0.1, "RPBE": 0.08, "PBEsol": 0.09}, {"member": "1", "note": "4f7/2 of surface W bonded to 10 W, and to O and C of the species; its sort is unchecked against measurements", "r²SCAN": 0.17, "RPBE": 0.16, "PBEsol": 0.16}], "agreement": {"margin": 0.1, "all methods": {"on_each_member's_sign": {"agree": 1, "disagree": 0, "too_close_to_tell": 1}, "on_each_pair's_order": {"agree": 0, "disagree": 0, "too_close_to_tell": 1}}, "RPBE against r²SCAN": {"on_each_member's_sign": {"agree": 1, "disagree": 0, "too_close_to_tell": 1}, "on_each_pair's_order": {"agree": 0, "disagree": 0, "too_close_to_tell": 1}, "mean_difference": -0.015, "mean_absolute_difference_as_percent_of_the_mean_size": 11.1, "mean_absolute_difference_in_changes_between_members_as_percent_of_their_mean_size": null}, "PBEsol against r²SCAN": {"on_each_member's_sign": {"agree": 1, "disagree": 0, "too_close_to_tell": 1}, "on_each_pair's_order": {"agree": 0, "disagree": 0, "too_close_to_tell": 1}, "mean_difference": -0.01, "mean_absolute_difference_as_percent_of_the_mean_size": 7.4, "mean_absolute_difference_in_changes_between_members_as_percent_of_their_mean_size": null}}}]}